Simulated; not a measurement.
{"formula": "AgPN2", "space_group": "I-42d", "property": "orbital make-up of the electronic states", "method": {"name": "r²SCAN, with Löwdin's projections of the states", "program": "our DFT code", "known_error": "In our tests on 61 crystals, our DFT code and VASP agreed within 0.05 eV on a centre and 1 point on a share nine times in ten, but another choice of orbitals often changes a share by 10 to 60% of itself, and typically moves a centre by 0.1 eV, or by 0.3 for an early metal's d and 0.7 for a metal's p."}, "notes": ["Our DFT code projects the states on free atoms' orbitals, made orthogonal by Löwdin's method, and our own script averages over energy, so counts and shares are approximate.", "A shell's centre is the mean energy of the middle 80% of its filled states, over all its element's atoms, and its marks are the means around their 10% and 90% points. Its count includes its share of the bonds, so a formally empty shell has one too.", "Energies are from the valence-band top, and states are counted down to −12 eV. A shell may have gaps between its marks, so its centre is a mean and needn't be a level. Weight in a distant band can pull a mark far out, and the centre too.", "The shares of the highest filled and the lowest empty state are means over any states that are degenerate with them. Those within 0.3 eV can differ, since a flatter band nearby can outweigh that state.", "The remaining notes are on the crystal's structure and ground state.", "The gap in r²SCAN is typically 20 to 30% too narrow, by our tests."], "caution": "Some of these results are doubtful; see the notes after them.", "structure": {"cell": {"a": 4.868, "c": 7.447}, "sites": [["Ag", "4a", 0, 0, 0], ["P", "4b", 0, 0, 0.5], ["N", "8d", 0.3785, 0.25, 0.125]], "relaxed_in": "r²SCAN", "starting_structure": "a calculated one from the Alexandria database"}, "values": {"filled_shells": {"Ag 4d": {"electrons_per_atom": 9.9, "centre_eV": -2.59, "lower_mark_eV": -4.3, "upper_mark_eV": -0.8}, "P 3p": {"electrons_per_atom": 1.4, "centre_eV": -7.66, "lower_mark_eV": -10.3, "upper_mark_eV": -3.1}, "N 2p": {"electrons_per_atom": 4.4, "centre_eV": -4.21, "lower_mark_eV": -8.8, "upper_mark_eV": -0.6}}, "shares_within_0.3_eV_of_the_valence_band_top_percent": {"N 2p": 55, "Ag 4d": 38, "P 3p": 2, "the rest": 5}, "shares_within_0.3_eV_of_the_conduction_band_bottom_percent": {"N 2p": 14, "Ag 4d": 1, "the rest": 85}, "shares_of_the_highest_filled_state_percent": {"N 2p": 59, "Ag 4d": 36, "the rest": 5}, "shares_of_the_lowest_empty_state_percent": {"N 2p": 11, "Ag 4d": 2, "the rest": 88}}, "ground_state": {"method": "r²SCAN", "program": "our DFT code", "energy_above_hull_meV_per_atom": 114, "magnetic_order": "none"}, "notes_on_the_results": {"notes": ["What a shell has below the lowest energy that is counted, as in the 2s bands of N, O and F, is left out, so its count can be short. That limit may run through a band here, so the marks and centres of P 3p may depend on it.", "The rest of the states lies in shells that aren't named, such as most elements' outer s, or in no orbital, as between the atoms. At the conduction-band bottom it is so large that the named shells are a poor description. Most metals' empty p shells aren't projected on, so their neighbours' counts and shares take in part of that weight."]}, "run_times": {"this_property": ["Our DFT code, r²SCAN single point with density of states (8 atoms, 7×7×7 k-mesh, 15×15×15 k-mesh for the density of states): 10 s on 16 vCPUs (AMD EPYC)."]}}